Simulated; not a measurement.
{"formula": "VMn2Pd9", "space_group": "P4/mmm", "property": "plasma frequency and Fermi velocity", "method": {"name": "r²SCAN", "program": "The DFT code and BoltzTraP2 26.3.1", "known_error": "In our tests on 28 metals, its plasma frequencies missed the measured ones by 13% in the median and were mostly too high, most of all in the magnets Fe and FeSn, at 1.7 and 2.6 times the measured."}, "notes": ["BoltzTraP2 interpolated the bands from 760 irreducible k-points. The sums over the Fermi surface are at 300 K, without spin–orbit coupling. The plasma frequency is Drude's, unscreened. All electrons are taken to have one mean free path λ, which isn't calculated. Correlations that make electrons heavier are left out.", "These are the figures of the magnetic order that is given, and can change much with that order.", "The remaining notes are on the crystal's structure and ground state.", "r²SCAN can give a metal moments that are too large, or that the real one lacks, and can choose the wrong order."], "structure": {"cell": {"a": 3.887, "c": 11.704}, "sites": [["V", "1a", 0, 0, 0], ["Mn", "2g", 0, 0, 0.3359], ["Pd", "1c", 0.5, 0.5, 0], ["Pd", "2e", 0, 0.5, 0.5], ["Pd", "2h", 0.5, 0.5, 0.3308], ["Pd", "4i", 0, 0.5, 0.1625]], "relaxed_in": "r²SCAN", "starting_structure": "a calculated one from the Alexandria database"}, "values": {"plasma_frequency_eV": 3.71, "rms_fermi_velocity_1e5_m_per_s": 3.23, "resistivity_times_mean_free_path_1e-16_ohm_m2": 14.1, "lowest_plasma_frequency_eV": 3.19, "highest_plasma_frequency_eV": 3.94, "resistivity_times_mean_free_path_along_best_axis_1e-16_ohm_m2": 12.1, "resistivity_times_mean_free_path_along_worst_axis_1e-16_ohm_m2": 20.6, "spin_polarisation_of_current_percent": 10}, "ground_state": {"method": "r²SCAN", "program": "dft", "energy_above_hull_meV_per_atom": 6, "magnetic_order": "ferrimagnetic"}, "notes_on_the_results": {"notes": ["The plasma frequency is 3.94 eV in the ab plane and 3.19 along c, with a root mean square of 3.71.", "The resistivity times λ is 12.1 × 10⁻¹⁶ Ω m² in the ab plane and 20.6 along c, with a harmonic mean of 14.1.", "The mean plasma frequency is 2.74 eV for the majority spin and 2.49 eV for the minority spin, which add in squares. In these sums the two spins have 0.22 and 0.52 states per eV and atom, with root-mean-square velocities of 4.39 and 2.59 × 10⁵ m/s. With one relaxation time, the current's spin polarisation is 10%, in favour of the majority spin."]}, "run_times": {"this_property": ["r²SCAN single point with band energies, 9 runs (12 atoms, 486 k-points, spin-polarised): from 20 s (bands at 56 k-points) to 59 s (bands at 320 k-points) on 16 vCPUs (AMD EPYC), summing to 6.1 min.", "BoltzTraP2, band interpolation and Boltzmann transport, 4 runs (12 atoms, 20 bands): from 7 s (56 irreducible k-points) to 16 s (760 irreducible k-points) on 4 vCPUs (AMD EPYC), summing to 43 s.", "Together these used 1.7 vCPU-hours."]}}